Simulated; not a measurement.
{"formula": "BaAg2SnSe2S2", "space_group": "C2", "property": "Mössbauer parameters", "of": {"nucleus": "119Sn"}, "method": {"name": "r²SCAN+rVV10", "program": "dft", "known_error": "In our tests its isomer shifts missed 27 measured ones by 0.12 mm/s on average, and its splittings were typically a quarter off, and too large for tin(II)."}, "notes": ["The parameters are for atoms at rest. Velocities are for the γ ray of 23.87 keV. The splitting has the sign of eQVzz, for the excited level's tabulated quadrupole moment Q of −132 mb (Stone, IAEA, INDC(NDS)-0833, 2021).", "The isomer shift is against CaSnO₃ or SnO₂, from the density at the nucleus by a straight line that is fitted to the measured shifts of 27 sites. How well it ranks similar crystals hasn't been tested.", "Spin–orbit coupling is left out, which can move the gradients at and beside Sn. In our tests it moved some heavy elements' by next to nothing, and Bi's in Bi₂Se₃ by over half.", "The remaining notes are on the crystal's structure and ground state.", "r²SCAN+rVV10 puts Cu's and Ag's filled d levels too high, so such a compound's gap is typically 0.6 to 1.1 eV too narrow, and can close."], "structure": {"cell": {"a": 9.968, "b": 8.215, "c": 7.001, "beta": 132.87}, "sites": [["Ag", "2a", 0, 0, 0], ["Ag", "2a", 0, 0.3648, 0], ["Ba", "2b", 0, 0.6959, 0.5], ["Sn", "2b", 0, 0.2025, 0.5], ["Se", "4c", 0.2031, 0.0254, 0.9035], ["S", "4c", 0.1897, 0.369, 0.4825]], "relaxed_in": "r²SCAN+rVV10", "starting_structure": "a calculated one from the Open Quantum Materials Database"}, "values": {"sites": {"Sn": {"isomer_shift_mm_per_s": 1.47, "quadrupole_splitting_mm_per_s": 0.17, "Vzz_1e21_V_per_m2": -2.0, "asymmetry": 0.36, "Vzz_axis": "along a"}}}, "ground_state": {"method": "r²SCAN+rVV10", "program": "dft", "energy_above_hull_meV_per_atom": 6, "magnetic_order": "none"}, "notes_on_the_results": {"notes": ["By Löwdin's projections, Sn's valence shell holds 1.20 s and 2.03 p electrons, of which the p orbital along the axis of Vzz holds 0.67 electrons, and the two across it 0.68 each on average. These counts move charge from anions to cations, so they compare only between sites with like neighbours, and to about 0.03 electron. In our tests an imbalance of under 0.2 electron followed the gradient poorly. In a few test crystals an s electron was worth about +3.6 mm/s of shift, and a p electron −0.4."]}, "run_times": {"this_property": ["r²SCAN+rVV10 single point with electric field gradients (8 atoms, 192 k-points): 20 s on 4 vCPUs (AMD EPYC).", "r²SCAN+rVV10 single point (8 atoms, 192 k-points): 42 s on 4 vCPUs (AMD EPYC).", "Together these used 4.1 vCPU-minutes."]}}